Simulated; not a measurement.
{"formula": "CsNaLaF5", "space_group": "C2/c", "property": "orbital make-up of the electronic states", "method": {"name": "r²SCAN, with Löwdin's projections of the states", "program": "our DFT code", "known_error": "In our tests on 61 crystals, our DFT code and VASP agreed within 0.05 eV on a centre and 1 point on a share nine times in ten, but another choice of orbitals often changes a share by 10 to 60% of itself, and typically moves a centre by 0.1 eV, or by 0.3 for an early metal's d and 0.7 for a metal's p."}, "notes": ["Our DFT code projects the states on free atoms' orbitals, made orthogonal by Löwdin's method, and our own script averages over energy, so counts and shares are approximate.", "A shell's centre is the mean energy of the middle 80% of its filled states, over all its element's atoms, and its marks are the means around their 10% and 90% points. Its count includes its share of the bonds, so a formally empty shell has one too.", "What a shell has below the lowest energy that is counted, as in the 2s bands of N, O and F, is left out, so its count can be short.", "Energies are from the valence-band top, and states are counted down to −12 eV, or −17 for Cs 5p. A shell may have gaps between its marks, so its centre is a mean and needn't be a level. Weight in a distant band can pull a mark far out, and the centre too.", "The shares of the highest filled and the lowest empty state are means over any states that are degenerate with them. Those within 0.3 eV can differ, since a flatter band nearby can outweigh that state.", "The empty d shell of Cs isn't projected on, so the other atoms' shares take in part of that weight.", "The d shell of La is wide enough to take in part of the neighbours' states, so its weight in the filled states can be too high.", "The f shell of La is empty in the free atom, so its count is mixed in from other states, and its weight in the filled states depends much on the projection.", "These states are calculated without spin–orbit coupling, which would split Cs 5p.", "The remaining notes are on the crystal's structure and ground state.", "The gap of a halide in r²SCAN is typically 25 to 35% too narrow, by our tests."], "caution": "Some of these results are doubtful; see the notes after them.", "structure": {"cell": {"a": 8.067, "b": 11.132, "c": 8.938, "beta": 112.83}, "sites": [["Cs", "4e", 0, 0.3354, 0.25], ["Na", "4e", 0, 0.6855, 0.25], ["La", "4a", 0, 0, 0], ["F", "4e", 0, 0.0677, 0.25], ["F", "8f", 0.091, 0.1919, 0.6012], ["F", "8f", 0.2021, 0.4416, 0.9073]], "relaxed_in": "r²SCAN", "starting_structure": "a calculated one from the Alexandria database"}, "values": {"filled_shells": {"Cs 5p": {"electrons_per_atom": 5.9, "centre_eV": -4.44, "lower_mark_eV": -4.5, "upper_mark_eV": -3.7}, "La 5d": {"electrons_per_atom": 0.9, "centre_eV": -1.39, "lower_mark_eV": -2.6, "upper_mark_eV": -0.6}, "La 4f": {"electrons_per_atom": 0.2, "centre_eV": -0.62, "lower_mark_eV": -1.5, "upper_mark_eV": -0.1}, "F 2p": {"electrons_per_atom": 5.7, "centre_eV": -0.74, "lower_mark_eV": -1.7, "upper_mark_eV": -0.2}}, "shares_within_0.3_eV_of_the_valence_band_top_percent": {"F 2p": 94, "La 4f": 1, "the rest": 5}, "shares_within_0.3_eV_of_the_conduction_band_bottom_percent": {"F 2p": 1, "La 5d": 1, "the rest": 97}, "shares_of_the_highest_filled_state_percent": {"F 2p": 92, "La 4f": 1, "the rest": 6}, "shares_of_the_lowest_empty_state_percent": {"La 5d": 1, "the rest": 99}}, "ground_state": {"method": "r²SCAN", "program": "our DFT code", "energy_above_hull_meV_per_atom": 109, "magnetic_order": "none"}, "notes_on_the_results": {"notes": ["The highest energy at which Cs 5p holds most of the states is −4.33 eV, and the next band begins 1.70 eV above that.", "The rest of the states lies in shells that aren't named, such as most elements' outer s, or in no orbital, as between the atoms. At the conduction-band bottom it is so large that the named shells are a poor description. Most metals' empty p shells aren't projected on, so their neighbours' counts and shares take in part of that weight."]}, "run_times": {"this_property": ["Our DFT code, r²SCAN single point with density of states (16 atoms, 48 k-points, 567-point k-mesh for the density of states): 52 s on 16 vCPUs (Intel Xeon)."]}}